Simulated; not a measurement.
{"formula": "Gd4Au2O9", "space_group": "Pbcn", "property": "electric field gradients and quadrupole couplings", "method": {"name": "r²SCAN", "program": "dft", "known_error": "These runs use the DFT code's usual PAW data, as the ground state did."}, "notes": ["The gradients are for atoms at rest. Vzz is the tensor's principal value of largest size. A coupling is the size of eQVzz/h, for the isotope's tabulated quadrupole moment Q (Stone, IAEA, INDC(NDS)-0833, 2021). A site's number counts its element's sites in the structure's order.", "Spin–orbit coupling is left out, which can move the gradients at and beside Gd and Au. In our tests it moved some heavy elements' by next to nothing, and Bi's in Bi₂Se₃ by over half.", "The gradient at Gd1 and Gd2 is less sure than the known error says: in our tests on three metals, Gd's was 0.4 to 1.6 times the measured one.", "The gradients are those of the magnetic state, whose order, uneven filling of the orbitals or slight distortion can give a site a gradient or an asymmetry that the structure's symmetry forbids. Where it makes a site's atoms differ, the largest is given. An NQR line leaves out the hyperfine field of that order, which would split it.", "The remaining notes are on the crystal's structure and ground state.", "The measured crystal that matches it was made under high pressure, and may be only metastable at normal pressure.", "The gap in r²SCAN is typically 20 to 30% too narrow, by our tests.", "r²SCAN can choose the wrong magnetic order, or give one to a crystal that really has none."], "caution": "Some of these results are doubtful; see the notes after them.", "structure": {"cell": {"a": 11.771, "b": 5.966, "c": 11.775}, "sites": [["Gd", "8d", 0.011, 0.2411, 0.0904], ["Gd", "8d", 0.1589, 0.1974, 0.764], ["Au", "8d", 0.2283, 0.4192, 0.5107], ["O", "4c", 0, 0.0228, 0.25], ["O", "8d", 0.0758, 0.3873, 0.5886], ["O", "8d", 0.1143, 0.0631, 0.9458], ["O", "8d", 0.1629, 0.4385, 0.3507], ["O", "8d", 0.1972, 0.1268, 0.1594]], "relaxed_in": "r²SCAN", "starting_structure": "a measured one from the Crystallography Open Database"}, "values": {"sites": {"Gd1": {"Vzz_1e21_V_per_m2": -12.3, "asymmetry": 0.8, "isotope": "155Gd", "quadrupole_coupling_size_MHz": 379, "highest_NQR_line_MHz": 208}, "Gd2": {"Vzz_1e21_V_per_m2": -19.7, "asymmetry": 0.99, "isotope": "155Gd", "quadrupole_coupling_size_MHz": 605, "highest_NQR_line_MHz": 348}, "Au": {"Vzz_1e21_V_per_m2": 9.57, "asymmetry": 0.34, "Vzz_axis": "at 88° to its shortest bond (to O)", "isotope": "197Au", "quadrupole_coupling_size_MHz": 127, "highest_NQR_line_MHz": 64.5}, "O1": {"Vzz_1e21_V_per_m2": 2.41, "asymmetry": 0.36, "isotope": "17O", "quadrupole_coupling_size_MHz": 1.49, "highest_NQR_line_MHz": 0.436}, "O2": {"Vzz_1e21_V_per_m2": 13.1, "asymmetry": 0.08, "isotope": "17O", "quadrupole_coupling_size_MHz": 8.08, "highest_NQR_line_MHz": 2.42}, "O3": {"Vzz_1e21_V_per_m2": 12.0, "asymmetry": 0.02, "isotope": "17O", "quadrupole_coupling_size_MHz": 7.43, "highest_NQR_line_MHz": 2.23}, "O4": {"Vzz_1e21_V_per_m2": 12.1, "asymmetry": 0.13, "isotope": "17O", "quadrupole_coupling_size_MHz": 7.49, "highest_NQR_line_MHz": 2.24}, "O5": {"Vzz_1e21_V_per_m2": 13.0, "asymmetry": 0.1, "isotope": "17O", "quadrupole_coupling_size_MHz": 8.03, "highest_NQR_line_MHz": 2.4}}}, "ground_state": {"method": "r²SCAN", "program": "dft", "energy_above_hull_meV_per_atom": 1, "magnetic_order": "antiferromagnetic"}, "notes_on_the_results": {"notes": ["By Löwdin's projections in the DFT code, Au's d orbitals hold 9.04 electrons, and dxy + dx²−y² − (dxz + dyz)/2 − dz² is −0.65, with z along the axis of Vzz. These counts move charge from anions to cations, so they compare only between sites with like neighbours, and to about 0.03 electron. A positive imbalance makes Vzz more positive, but uneven p orbitals, which aren't counted, often outweigh it.", "The gradient at Au is less sure than the known error says. Those of linear gold(I) were 11 to 38% too small, and those of square-planar gold(III) up to 1.9 mm/s off, most of all where the measured one is near zero.", "Where the asymmetry is near 1, Vzz's sign and axis say little."]}, "run_times": {"this_property": ["r²SCAN single point with electric field gradients (60 atoms, 60 k-points, spin-polarised): 2.6 min on 16 vCPUs (AMD EPYC).", "r²SCAN single point (60 atoms, 60 k-points, spin-polarised): 15 min on 16 vCPUs (Intel Xeon).", "Together these used 4.6 vCPU-hours."]}}